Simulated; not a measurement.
{"formula": "KVO3", "space_group": "P2_1/m", "property": "band gap", "method": {"name": "HSE06, without phonons or spin–orbit coupling, but for the values that name the coupling", "program": "dft"}, "notes": ["Coordinates of k are in the reciprocal axes of the conventional cell."], "values": {"band_gap_eV": 4.09, "gap_type": "indirect, but nearly direct", "valence_top_at": "zone-boundary point k = (0.5, 0, 0)", "conduction_bottom_at": "Γ", "least_direct_gap_eV": 4.11, "least_direct_gap_at": "zone-boundary point k = (0.5, 0, 0)", "band_gap_with_spin_orbit_eV": 4.08}, "measured": ["Measured on KVO3 (Pbcm): band gap 3.1 eV (powder, 295 K, diffuse reflectance)."], "structure": {"cell": {"a": 5.74, "b": 5.138, "c": 6.802, "beta": 111.52}, "sites": [["K", "2e", 0.0664, 0.25, 0.2608], ["V", "2e", 0.4126, 0.25, 0.92], ["O", "2e", 0.2011, 0.25, 0.6813], ["O", "4f", 0.3296, 0.5054, 0.062]], "relaxed_in": "r²SCAN", "starting_structure": "a calculated one from the Alexandria database"}, "ground_state": {"method": "r²SCAN", "program": "dft", "energy_above_hull_meV_per_atom": 32, "band_gap_eV": 2.84, "magnetic_order": "none"}, "notes_on_the_results": {"notes": ["The gap with spin–orbit coupling is HSE06's, less the 0.01 eV that the coupling takes from the gap in r²SCAN on this structure.", "The remaining notes are on the crystal's structure and ground state.", "The crystal lies 32 meV per atom above another structure of this formula, a measured one (COD 1527491) in space group Pbcm."], "on_the_method": {"known_error": "In our tests on 35 oxides of early transition metals to which it gave over 4 eV, HSE06's gap was always wider than the measured one, mostly an edge of absorption, by 1.0 eV on average."}}, "run_times": {"this_property": ["HSE06 single point with band energies (10 atoms, 64 k-points, bands at 3 k-points): 18 s on 16 vCPUs (Intel Xeon).", "r²SCAN+SOC single point with band energies (10 atoms, 60 k-points, with a search for the band edges over many further k-points): 12 s on 16 vCPUs (Intel Xeon).", "Together these used 8.0 vCPU-minutes.", "Of these, the runs added for a study of the band edges with spin–orbit coupling (methods run: r²SCAN+SOC) used 3.2 vCPU-minutes.", "A calculation may also rest on runs that weren't added for it."]}}